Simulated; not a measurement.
{"formula": "SrCmVO4", "space_group": "Aem2", "property": "orbital make-up of the electronic states", "method": {"name": "r²SCAN+U (U = 1 eV on V), with Löwdin's projections of the states", "program": "our DFT code", "known_error": "In our tests on eleven compounds of Cr to Ni, VASP's U, which acts on other orbitals than our DFT code's, gave the d states 1 to 9 points more of the valence edge, in one made the lowest empty state another band's, and moved the d states' centre up by up to 0.4 eV and the anion's p down by up to 0.6 in the five where those were compared, while another choice of orbitals often changes a share by 10 to 60% of itself."}, "notes": ["Our DFT code projects the states on free atoms' orbitals, made orthogonal by Löwdin's method, and our own script averages over energy, so counts and shares are approximate.", "A shell's centre is the mean energy of the middle 80% of its filled states, over all its element's atoms, and its marks are the means around their 10% and 90% points. Its count includes its share of the bonds, so a formally empty shell has one too.", "What a shell has below the lowest energy that is counted, as in the 2s bands of N, O and F, is left out, so its count can be short.", "Energies are from the valence-band top, and states are counted down to −12 eV. A shell may have gaps between its marks, so its centre is a mean and needn't be a level. Weight in a distant band can pull a mark far out, and the centre too.", "The U lowers the filled states of the shell that it acts on and raises the empty ones, so these figures depend on its size.", "In reality the 5f states of Cm are much changed by spin–orbit coupling and by correlation, which are left out, so their figures are only a rough guide.", "The shares of the highest filled and the lowest empty state are means over any states that are degenerate with them. Those within 0.3 eV can differ, since a flatter band nearby can outweigh that state.", "The rest of the states lies in shells that aren't named, such as most elements' outer s, or in no orbital, as between the atoms. Most metals' empty p shells aren't projected on, so their neighbours' counts and shares take in part of that weight.", "The empty d shell of Sr is projected on for the shares, and not for the counts.", "The d shells of Sr and Cm are wide enough to take in part of the neighbours' states, so their weight in the filled states can be too high.", "The remaining notes are on the crystal's structure and ground state.", "Nearly all the compounds of Cm from which the hull is built are copies of like elements' compounds, so a missing competing phase is likelier than usual.", "In our tests on oxides, the gap in r²SCAN with a U missed measured ones by 0.5 eV on average, and was about as often too wide as too narrow.", "r²SCAN+U can choose the wrong magnetic order, or give one to a crystal that really has none."], "caution": "The crystal's structure or ground state is in some doubt; see the notes after the results.", "structure": {"cell": {"a": 5.581, "b": 5.412, "c": 12.285}, "sites": [["Sr", "4c", 0.24, 0.25, 0], ["Cm", "4c", 0.2714, 0.25, 0.286], ["V", "4c", 0.2506, 0.25, 0.643], ["O", "4a", 0, 0, 0.1667], ["O", "4b", 0.5, 0, 0.1356], ["O", "4c", 0.2154, 0.25, 0.4695], ["O", "4c", 0.3121, 0.25, 0.8091]], "relaxed_in": "r²SCAN+U (U = 1 eV on V)", "starting_structure": "a guess, made by putting other elements into another crystal's structure, with its cell estimated from like compounds, by learned potentials and a fit to DFT's volumes"}, "values": {"filled_shells": {"Cm 6d": {"electrons_per_atom": 1.2, "centre_eV": -4.49, "lower_mark_eV": -6.0, "upper_mark_eV": -2.6}, "Cm 5f": {"electrons_per_atom": 7.1, "centre_eV": -2.75, "lower_mark_eV": -4.0, "upper_mark_eV": -2.1}, "V 3d": {"electrons_per_atom": 3.1, "centre_eV": -2.82, "lower_mark_eV": -6.1, "upper_mark_eV": -0.2}, "O 2p": {"electrons_per_atom": 5.0, "centre_eV": -4.21, "lower_mark_eV": -6.0, "upper_mark_eV": -2.5}}, "shares_within_0.3_eV_of_the_valence_band_top_percent": {"V 3d": 73, "O 2p": 21, "Cm 6d": 2, "Cm 5f": 2, "Sr 4d": 1, "the rest": 2}, "shares_within_0.3_eV_of_the_conduction_band_bottom_percent": {"V 3d": 79, "O 2p": 14, "Cm 5f": 4, "Cm 6d": 2, "Sr 4d": 1, "the rest": 2}, "shares_of_the_highest_filled_state_percent": {"V 3d": 71, "O 2p": 23, "Cm 5f": 3, "Cm 6d": 1, "the rest": 2}, "shares_of_the_lowest_empty_state_percent": {"V 3d": 80, "O 2p": 11, "Cm 5f": 3, "Cm 6d": 2, "Sr 4d": 1, "the rest": 3}, "other_spins_edge_below_the_valence_band_top_eV": 1.73, "other_spins_edge_above_the_conduction_band_bottom_eV": 0.56, "top_and_bottom_have_opposite_spins": false}, "ground_state": {"method": "r²SCAN+U", "program": "our DFT code", "energy_above_hull_meV_per_atom": 0, "magnetic_order": "ferrimagnetic"}, "notes_on_the_results": {"notes": ["The remaining notes are on the crystal's structure and ground state.", "The electrons with a U may settle in several states, and this is the lowest that a search found in this cell."]}, "run_times": {"this_property": ["Our DFT code, r²SCAN+U single point with density of states, 2 runs (14 atoms, 6×6×6 k-mesh, 1,210-point k-mesh for the density of states, spin-polarised): 2.7 to 2.8 min each on 16 vCPUs (Intel Xeon).", "Of these, the runs added for the analysis of the shells (methods run: r²SCAN+U) used 44 vCPU-minutes.", "Of these, the runs added for the analysis of the band edges (methods run: r²SCAN+U) used 43 vCPU-minutes.", "A calculation may also rest on runs that weren't added for it."]}}